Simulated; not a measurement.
{"material": "amorphous Ge₀.₈Sc₀.₂O₁.₉ on 4H-SiC", "family": "amorphous insulators on GaN and silicon carbide", "design": {"channel": "4H-SiC", "host": "Ge", "guest": "Sc", "share": 0.2, "nitrogen": 0}, "what": "one cell of amorphous Ge₀.₈Sc₀.₂O₁.₉", "formula": "Sc8Ge32O76", "method": "Quenched from the melt with the learned potential PET-MAD, which also gave the vibrations, and relaxed with its cell in r²SCAN (our DFT code). The gap with vibrations is from one snapshot, so its difference from the gap at rest is noisy. A gap is at Γ. It passes over one filled level for every 20 anions, and up to as many empty ones that are spread over fewer than ten atoms. The optical permittivity is from r²SCAN in VASP.", "check_against_measurements": {"summary": "Barriers for holes were compared with 18 photoemission values from three groups, mostly of simple oxides on GaN. A change of insulator within one group's values was 0.63 eV off, against 1.03 eV for predicting no change, but among the metal oxides alone it was hardly better than predicting no change. Barriers for electrons failed the same check (1.6 eV off, no better than no change), and oxynitrides, the interface's own dipole and the other properties are unchecked.", "properties": {"barrier for holes": {"bar": "missed, with an error in a change of 0.63 eV, where 0.5 was allowed and predicting no change gives 1.03", "least_change_taken_as_resolved": "0.65 eV"}}, "failed": {"barrier for electrons": "an error in a change of 1.63 eV, against a bar of 0.50 and 1.60 for predicting no change"}}, "known_limit": "Against 12 measured cases on GaN and SiC, ten of this method's conduction edges were within about 0.8 eV, as often high as low. MgO's was about 3 eV too low, and that of an oxide of Al and Ti 1.5 eV too high. So a change in the barrier for electrons between insulators was no better than predicting none.", "caveats": ["By our own rule, a cell is partly crystallised if its cations' strongest Bragg peak is over half a perfect crystal's. Glassy ones have 0.15 to 0.4 of it, and some lie between.", "The hybrid's gaps of these glasses can miss those of real films by about 2 eV either way. Silica's is 9.9 eV against a measured 8.9 (Afanas'ev and Stesmans, 2000), and MgO's barriers on GaN are 2.3 eV for holes and 0.1 for electrons, against a measured 1.2 and 2.8 (Supardan and colleagues, 2019)."], "quench_ps": 14.7, "partly_crystallised": false, "density_g_cm3": 3.489, "optical_permittivity_zz": 2.694, "gap_ev": {"r2scan": 3.499, "hse06": 4.621, "dielectric_dependent_pbe0": 6.607, "dielectric_dependent_pbe0_with_vibrations": 6.295}, "cations": {"Ge": {"anions_around": 4.031, "median_bond_angstrom": 1.756}, "Sc": {"anions_around": 5.375, "median_bond_angstrom": 2.133}}, "largest_force_left_ev_angstrom": 0.058, "structure_from_learned_potential": {"lattice_angstrom": [[12.388, 0.0, 0.0], [0.0, 12.388, 0.0], [0.0, 0.0, 12.388]], "sites_fractional": [["O", 0.3611, 0.7958, 0.6475], ["O", 0.0528, 0.1518, 0.7002], ["O", 0.5157, 0.7285, 0.164], ["O", 0.6123, 0.0219, 0.6333], ["Ge", 0.3513, 0.1626, 0.7359], ["Ge", 0.6789, 0.1229, 0.1432], ["Ge", 0.0583, 0.172, 0.5612], ["Ge", 0.2312, 0.1148, 0.3668], ["O", 0.6659, 0.3239, 0.82], ["O", 0.465, 0.6821, 0.9071], ["O", 0.4678, 0.9145, 0.4737], ["Ge", 0.8402, 0.9601, 0.0577], ["O", 0.8065, 0.7219, 0.3695], ["O", 0.3816, 0.5425, 0.2467], ["Ge", 0.7918, 0.3881, 0.8143], ["Sc", 0.6412, 0.5916, 0.672], ["Ge", 0.429, 0.5575, 0.9634], ["O", 0.884, 0.9561, 0.3545], ["O", 0.9804, 0.5564, 0.6726], ["Ge", 0.0726, 0.4714, 0.1668], ["O", 0.3625, 0.0842, 0.3437], ["Ge", 0.2529, 0.2782, 0.1709], ["O", 0.1994, 0.9202, 0.5746], ["Ge", 0.1077, 0.9493, 0.4728], ["O", 0.2987, 0.7535, 0.2121], ["O", 0.5033, 0.499, 0.0654], ["Ge", 0.4608, 0.4418, 0.1889], ["O", 0.9733, 0.1711, 0.3212], ["O", 0.1045, 0.6079, 0.8546], ["O", 0.2672, 0.2595, 0.6738], ["O", 0.8609, 0.4688, 0.4693], ["O", 0.4521, 0.697, 0.3836], ["O", 0.7976, 0.1044, 0.5219], ["Ge", 0.8644, 0.9869, 0.4921], ["O", 0.5159, 0.8339, 0.7731], ["O", 0.2241, 0.7304, 0.4505], ["O", 0.4499, 0.46, 0.8621], ["O", 0.7512, 0.067, 0.0318], ["O", 0.1548, 0.5767, 0.2178], ["Ge", 0.7023, 0.3683, 0.2204], ["Ge", 0.2349, 0.7831, 0.5847], ["Ge", 0.6307, 0.7887, 0.8564], ["O", 0.2759, 0.7493, 0.8356], ["Sc", 0.8558, 0.5597, 0.0463], ["O", 0.7777, 0.8628, 0.1448], ["O", 0.8817, 0.282, 0.7855], ["O", 0.1438, 0.6994, 0.6481], ["O", 0.3771, 0.0522, 0.6605], ["Ge", 0.6557, 0.1197, 0.5449], ["O", 0.6235, 0.7479, 0.5194], ["Ge", 0.4267, 0.4911, 0.7288], ["Ge", 0.8989, 0.0717, 0.2645], ["Sc", 0.8794, 0.5569, 0.3159], ["O", 0.0265, 0.8335, 0.4625], ["O", 0.1983, 0.2288, 0.2911], ["O", 0.7754, 0.4838, 0.1797], ["O", 0.2486, 0.1806, 0.0676], ["O", 0.8139, 0.4617, 0.925], ["Ge", 0.8668, 0.7986, 0.8719], ["Ge", 0.4154, 0.6795, 0.2463], ["O", 0.7504, 0.8452, 0.8036], ["Sc", 0.9249, 0.3171, 0.3775], ["O", 0.6639, 0.2626, 0.1273], ["Ge", 0.0442, 0.6635, 0.7396], ["O", 0.7856, 0.6469, 0.5915], ["O", 0.4631, 0.6239, 0.6947], ["O", 0.5955, 0.875, 0.3135], ["O", 0.9097, 0.914, 0.9461], ["Sc", 0.893, 0.7999, 0.247], ["O", 0.6158, 0.8374, 0.9842], ["O", 0.3863, 0.3226, 0.1795], ["O", 0.0735, 0.2098, 0.9129], ["Ge", 0.7661, 0.7541, 0.4986], ["Ge", 0.5831, 0.3001, 0.7106], ["O", 0.8462, 0.694, 0.9584], ["O", 0.7765, 0.3208, 0.3278], ["Ge", 0.2231, 0.3677, 0.7542], ["O", 0.7723, 0.4692, 0.6895], ["O", 0.2901, 0.5721, 0.9928], ["O", 0.9922, 0.2837, 0.5217], ["O", 0.9876, 0.4324, 0.2751], ["Ge", 0.5348, 0.8035, 0.4183], ["Ge", 0.0183, 0.256, 0.7907], ["Sc", 0.6066, 0.8577, 0.1405], ["Ge", 0.8698, 0.5257, 0.5943], ["Ge", 0.4078, 0.7355, 0.7797], ["Ge", 0.2147, 0.2134, 0.936], ["O", 0.9005, 0.6575, 0.1918], ["O", 0.9997, 0.0326, 0.5288], ["O", 0.5397, 0.4341, 0.6614], ["O", 0.2901, 0.4794, 0.6982], ["Ge", 0.0904, 0.721, 0.3995], ["O", 0.1629, 0.3728, 0.1244], ["O", 0.5918, 0.1216, 0.4222], ["Ge", 0.2065, 0.6687, 0.9308], ["O", 0.9636, 0.7745, 0.7693], ["O", 0.0036, 0.5066, 0.0535], ["O", 0.0801, 0.7778, 0.2625], ["O", 0.1509, 0.9959, 0.3477], ["O", 0.9443, 0.9966, 0.1517], ["Ge", 0.1714, 0.7086, 0.1736], ["O", 0.0044, 0.6161, 0.4106], ["O", 0.0839, 0.3747, 0.7457], ["O", 0.2576, 0.3421, 0.8893], ["O", 0.4699, 0.2379, 0.7622], ["Sc", 0.4782, 0.9396, 0.635], ["O", 0.1826, 0.1364, 0.5022], ["O", 0.7636, 0.1043, 0.2543], ["Sc", 0.5085, 0.0266, 0.3368], ["O", 0.8137, 0.8735, 0.556], ["O", 0.5751, 0.4166, 0.2648], ["O", 0.5708, 0.0343, 0.1714], ["O", 0.1469, 0.7405, 0.0379], ["O", 0.6504, 0.2504, 0.6], ["O", 0.2884, 0.1219, 0.8564], ["O", 0.653, 0.656, 0.8047]]}, "structure_after_r2scan": {"lattice_angstrom": [[12.387, -0.12, 0.231], [-0.12, 12.374, 0.209], [0.231, 0.209, 12.116]], "sites_fractional": [["O", 0.3668, 0.793, 0.6378], ["O", 0.0428, 0.1462, 0.713], ["O", 0.523, 0.7293, 0.1695], ["O", 0.6139, 0.0302, 0.6287], ["Ge", 0.3466, 0.158, 0.742], ["Ge", 0.6874, 0.1274, 0.1332], ["Ge", 0.0574, 0.1676, 0.571], ["Ge", 0.2348, 0.1137, 0.375], ["O", 0.6599, 0.3181, 0.8262], ["O", 0.4603, 0.6827, 0.9062], ["O", 0.4741, 0.9195, 0.4728], ["Ge", 0.8479, 0.9688, 0.0426], ["O", 0.8084, 0.7252, 0.3637], ["O", 0.3856, 0.5405, 0.2629], ["Ge", 0.786, 0.3856, 0.8225], ["Sc", 0.6416, 0.5894, 0.6726], ["Ge", 0.4228, 0.5567, 0.9656], ["O", 0.8956, 0.96, 0.346], ["O", 0.9759, 0.5524, 0.6787], ["Ge", 0.0719, 0.4717, 0.1674], ["O", 0.365, 0.0841, 0.3438], ["Ge", 0.25, 0.2808, 0.1783], ["O", 0.194, 0.9127, 0.5845], ["Ge", 0.1042, 0.947, 0.4834], ["O", 0.3033, 0.7503, 0.2052], ["O", 0.5015, 0.5081, 0.0695], ["Ge", 0.4608, 0.4428, 0.1959], ["O", 0.9763, 0.1787, 0.3059], ["O", 0.0976, 0.6067, 0.8589], ["O", 0.264, 0.2539, 0.6769], ["O", 0.8555, 0.4646, 0.4725], ["O", 0.4436, 0.7051, 0.3906], ["O", 0.7999, 0.1132, 0.5034], ["Ge", 0.8636, 0.9926, 0.4838], ["O", 0.5197, 0.8321, 0.7656], ["O", 0.2222, 0.7383, 0.4425], ["O", 0.4439, 0.4576, 0.8673], ["O", 0.7608, 0.0762, 0.0173], ["O", 0.1528, 0.5759, 0.2201], ["Ge", 0.7029, 0.3669, 0.2239], ["Ge", 0.2392, 0.779, 0.5813], ["Ge", 0.6331, 0.7881, 0.8498], ["O", 0.2752, 0.7449, 0.8282], ["Sc", 0.8588, 0.5628, 0.0446], ["O", 0.7844, 0.8686, 0.1345], ["O", 0.876, 0.2794, 0.7999], ["O", 0.1519, 0.682, 0.6425], ["O", 0.3737, 0.0489, 0.6668], ["Ge", 0.6585, 0.13, 0.535], ["O", 0.6228, 0.742, 0.5177], ["Ge", 0.4257, 0.4869, 0.7295], ["Ge", 0.9073, 0.0765, 0.2499], ["Sc", 0.8786, 0.558, 0.3175], ["O", 0.0212, 0.8316, 0.4712], ["O", 0.2034, 0.2357, 0.3094], ["O", 0.7758, 0.4872, 0.186], ["O", 0.2406, 0.1775, 0.0827], ["O", 0.8063, 0.4603, 0.9328], ["Ge", 0.8706, 0.8031, 0.8588], ["Ge", 0.4161, 0.6797, 0.2513], ["O", 0.7547, 0.8449, 0.7899], ["Sc", 0.9192, 0.3109, 0.3814], ["O", 0.6736, 0.2678, 0.1226], ["Ge", 0.0452, 0.6598, 0.7373], ["O", 0.7885, 0.6482, 0.5896], ["O", 0.4655, 0.6208, 0.6923], ["O", 0.6028, 0.8787, 0.3118], ["O", 0.9136, 0.9211, 0.9266], ["Sc", 0.8989, 0.8037, 0.2364], ["O", 0.618, 0.8408, 0.9772], ["O", 0.3838, 0.3262, 0.1769], ["O", 0.0648, 0.203, 0.9278], ["Ge", 0.7656, 0.7568, 0.4948], ["Ge", 0.5828, 0.2977, 0.7125], ["O", 0.8494, 0.6977, 0.9514], ["O", 0.7712, 0.3133, 0.3328], ["Ge", 0.2202, 0.3615, 0.7568], ["O", 0.7693, 0.4684, 0.6945], ["O", 0.2826, 0.568, 0.9955], ["O", 0.9952, 0.2775, 0.5221], ["O", 0.9833, 0.4332, 0.28], ["Ge", 0.5357, 0.8055, 0.4197], ["Ge", 0.0116, 0.2511, 0.8029], ["Sc", 0.6122, 0.8612, 0.1365], ["Ge", 0.8703, 0.5267, 0.5949], ["Ge", 0.4097, 0.7327, 0.7737], ["Ge", 0.2063, 0.206, 0.9475], ["O", 0.9066, 0.6601, 0.1873], ["O", 0.9943, 0.03, 0.5363], ["O", 0.5414, 0.4325, 0.6632], ["O", 0.2909, 0.4746, 0.6976], ["Ge", 0.0858, 0.7232, 0.4047], ["O", 0.1603, 0.3722, 0.1278], ["O", 0.5922, 0.1323, 0.4135], ["Ge", 0.2025, 0.6654, 0.9299], ["O", 0.9712, 0.7767, 0.7557], ["O", 0.0048, 0.5065, 0.0523], ["O", 0.0814, 0.7795, 0.2629], ["O", 0.1513, 0.9973, 0.3538], ["O", 0.953, 0.0054, 0.1333], ["Ge", 0.1735, 0.7091, 0.1743], ["O", 0.9985, 0.6166, 0.4206], ["O", 0.0813, 0.3688, 0.7494], ["O", 0.2516, 0.3353, 0.895], ["O", 0.4651, 0.2355, 0.7649], ["Sc", 0.4806, 0.9447, 0.6357], ["O", 0.1825, 0.1261, 0.5149], ["O", 0.7702, 0.0996, 0.2437], ["Sc", 0.5128, 0.0312, 0.3326], ["O", 0.801, 0.8804, 0.5485], ["O", 0.5731, 0.409, 0.2687], ["O", 0.5772, 0.0378, 0.1635], ["O", 0.1474, 0.7425, 0.0367], ["O", 0.6543, 0.2565, 0.5971], ["O", 0.2803, 0.1156, 0.8674], ["O", 0.6523, 0.6544, 0.8061]]}, "run_times": ["r²SCAN and HSE06 on the channel's crystal in our DFT code (8 atoms): 8 s on 16 vCPUs (Intel Xeon).", "melt, quench and vibrations of the glass with PET-MAD, 6 runs (116 atoms): 2,376 to 3,223 s each on 4 vCPUs (AMD EPYC).", "r²SCAN relaxation of the glass in our DFT code, 6 runs (116 atoms): 226 to 711 s each on 16 vCPUs (AMD EPYC, Intel Xeon).", "levels of the glass in our DFT code, once with HSE06 and twice with dielectric-dependent PBE0, 6 runs (116 atoms): 438 to 780 s each on 16 vCPUs (AMD EPYC).", "melt and quench of the insulator on the channel with PET-MAD, 10 runs (296 atoms): 1,007 to 4,465 s each on 16 vCPUs (AMD EPYC, Intel Xeon).", "r²SCAN relaxation of the stack in our DFT code, 10 runs (392 atoms): 260 to 508 s each on 16 vCPUs (AMD EPYC, Intel Xeon)."]}